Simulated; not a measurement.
{"formula": "Th2Ni7", "space_group": "R-3m", "property": "relaxed structure and formation energy", "method": {"name": "r²SCAN", "program": "our DFT code", "known_error": "On magnetic metals in our tests, it missed measured formation enthalpies by 0.08 eV per atom and volumes by 2% on average. Its competing phases and elements may have used any of our builds. Put on one zero, their energies agreed within 0.13 meV per atom in nine of ten, but about one magnetic run in fifty ended in another state."}, "notes": ["A learned potential took the relaxation's first steps, and DFT finished it. No distortion of lower symmetry was looked for, except any that an order of spins or orbitals brings, so the crystal may be unstable against one.", "The values with spin–orbit coupling rest on a further run, with no atom moved and the spins started along c. All the others leave it out. In our tests on ThN and ThTe, the coupling raised the formation energy by 0.01 eV per atom in our DFT code, but by 0.06 and 0.03 in VASP.", "The hull is built from a list of measured and predicted phases of these elements, in the same method. Most of those were relaxed by a learned potential and then loosely by DFT, which in a few left the potential's cell as it was.", "In our tests the cohesive energies of 22 transition metals missed by 0.4 eV per atom on average, and a compound carries its elements' errors in proportion.", "In our tests the cohesive energies of Th to Cm missed by up to 1 eV per atom.", "The states at the Fermi level are averaged over about 0.1 eV.", "A label such as Th1 counts that element's sites, in the structure's order.", "The formation energy is relative to fcc Th and ferromagnetic fcc Ni.", "Thorium has no stable isotope, so this crystal is radioactive."], "caution": "Some of these results are doubtful; see the notes after them.", "values": {"formation_energy_eV_per_atom": -0.376, "energy_above_hull_meV_per_atom": 0, "cohesive_energy_eV_per_atom": 5.32, "band_gap_eV": 0.0, "states_at_fermi_level_per_eV_per_atom": 0.75, "unenhanced_sommerfeld_coefficient_mJ_per_K2_per_mol_of_atoms": 1.77, "density_g_per_cm3": 11.17, "volume_Å3_per_atom": 14.45, "magnetic_order": "ferromagnetic", "kind_of_order_is_decided_in_this_method": false, "net_moment_μB_per_formula_unit": 0.68, "formation_energy_with_spin_orbit_eV_per_atom": -0.388, "band_gap_with_spin_orbit_eV": 0.0, "states_at_fermi_level_with_spin_orbit_per_eV_per_atom": 0.77, "dimensions_of_bonding": 3, "is_polar": false, "nearest_neighbours_Å": {"Ni–Ni": 2.45, "Th–Ni": 2.81}, "neighbours": {"Th1": "12 Ni (6 at 2.81, 3 at 2.97 and 3 at 3.25 Å) and 4 Th (3 at 3.27 and 1 at 3.51 Å)", "Th2": "18 Ni (6 at 2.87, 6 at 3.07 and 6 at 3.30 Å) and 2 Th at 3.51 and 3.63 Å", "Ni1": "6 Ni at 2.56 Å and 6 Th at 2.97 Å [icosahedron]", "Ni2 and Ni3": "9 Ni (6 at 2.45 to 2.46 and 3 at 2.86 Å) and 3 Th at 2.87 Å", "Ni4": "8 Ni (4 at 2.46 and 4 at 2.48 Å) and 4 Th at 3.07 Å [icosahedron]", "Ni5": "7 Ni at 2.45 to 2.56 Å and 5 Th (2 at 2.81, 1 at 3.25 and 2 at 3.30 Å) [icosahedron]"}, "lowest_mixture_of_other_formulas": [{"formula": "ThNi5", "space_group": "P6/mmm", "share_of_atoms": 0.667, "formation_energy_eV_per_atom": -0.363, "structure_is_from": "the Materials Project"}, {"formula": "ThNi2", "space_group": "I4/mmm", "share_of_atoms": 0.333, "formation_energy_eV_per_atom": -0.403, "structure_is_by_analogy": true}], "energy_above_that_mixture_meV_per_atom": 0}, "structure": {"cell": {"a": 4.953, "c": 36.733}, "sites": [["Th", "6c", 0, 0, 0.355], ["Th", "6c", 0, 0, 0.4506], ["Ni", "3a", 0, 0, 0], ["Ni", "6c", 0, 0, 0.1122], ["Ni", "6c", 0, 0, 0.2213], ["Ni", "9d", 0.5, 0, 0.5], ["Ni", "18h", 0.1663, 0.8337, 0.7244]], "relaxed_in": "r²SCAN", "before_relaxation": {"source": "a calculated one from the Materials Project", "space_group": "R-3m", "cell": {"a": 4.976, "c": 37.233}, "sites": [["Th", "6c", 0, 0, 0.355], ["Th", "6c", 0, 0, 0.4501], ["Ni", "3a", 0, 0, 0], ["Ni", "6c", 0, 0, 0.1117], ["Ni", "6c", 0, 0, 0.2215], ["Ni", "9d", 0.5, 0, 0.5], ["Ni", "18h", 0.1657, 0.8343, 0.7238]]}}, "notes_on_the_results": {"notes": ["The ThNi₂ in the mixture lies 36 meV per atom below a measured form, which is in space group P6/mmm (COD 1538951).", "Another structure of this formula, one from the Materials Project in space group P6_3/mmc, is level with the crystal, and has nearly the same volume.", "The relaxed crystal is itself among the listed phases, one from the Materials Project, and the Materials Project or the COD lists a sample in its space group.", "The magnetic order is undecided, since the lowest states are too close to rank with confidence. DFT often gives a metal weak moments that the real one lacks, so this one's may not be real."]}, "run_times": {"relaxation_and_ground_state": ["Our DFT code, r²SCAN single point, 2 runs (18 atoms): 16 s (144 k-points, light settings) and 23 s (49 k-points, spin-polarised) on 4 vCPUs (AMD EPYC).", "Our DFT code, r²SCAN single point, 33 runs: from 10 s (18 atoms, 144 k-points, spin-polarised, light settings) to 67 s (36 atoms, 72 k-points, spin-polarised, light settings) on 16 vCPUs (AMD EPYC), summing to 14 min.", "Our DFT code, r²SCAN relaxation, 2 runs (18 atoms, 169 k-points, 5 steps): 16 s and 25 s (spin-polarised) on 16 vCPUs (AMD EPYC).", "Our DFT code, r²SCAN single point (36 atoms, 100 k-points, spin-polarised, light settings): 9.0 min on 16 vCPUs (AMD EPYC).", "Our DFT code, r²SCAN single point with band energies (18 atoms, 400 k-points, bands at 104 k-points, spin-polarised): 75 s on 16 vCPUs (Intel Xeon).", "Our DFT code, r²SCAN single point with density of states (18 atoms, 100 k-points, 800-point k-mesh for the density of states, spin-polarised): 25 s on 16 vCPUs (AMD EPYC).", "Our DFT code, r²SCAN+SOC single point with density of states (18 atoms, 100 k-points, 800-point k-mesh for the density of states): 95 s on 16 vCPUs (AMD EPYC).", "Together these used 7.3 vCPU-hours."]}}